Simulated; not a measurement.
{"formula": "CaCrNb2N4", "space_group": "Cmcm", "property": "magnetic ground state among collinear orders", "method": {"name": "r²SCAN", "program": "dft", "known_error": "On metals of V to Ni other than oxides and halides in our tests, it told rightly whether a magnet has a net moment or is an antiferromagnet in 82 of 96, made strong magnets' net moments 14% too large on average, and gave moments to 13 of 22 that have no magnetic order. Its competing phases and elements may have used any of our builds. Put on one zero, their energies agreed within 0.13 meV per atom in nine of ten, but about one magnetic run in fifty ended in another state."}, "notes": ["The moments are spins alone, and a site's is that within a sphere whose radius is about 0.4 of its atom's shortest bond.", "A label such as N2 counts that element's sites, in the structure's order.", "Plain r²SCAN's moments in the antiferromagnetic metals that we tested were about right where the measured ones are large, but 1 to 2 μB too high where those are about 2 μB or less. Plain r²SCAN also gives moments, small or large, to many metals that have no magnetic order."], "caution": "Some of these results are doubtful; see the notes after them.", "values": {"magnetic_order": "antiferromagnetic", "kind_of_order_is_decided_in_this_method": true, "net_moment_μB_per_formula_unit": 0.0, "site_moments_μB": {"Cr": [1.19, -1.19], "Nb": [0.09, -0.09], "N2": [0.04, -0.04], "N3": [0.03, -0.03]}, "list_of_orders": [{"order": "the ground state's order (spins opposed in none of the Cr–Cr pairs at 3.13 Å, all at 5.61 Å and none at 5.96 Å)", "energy_meV_per_magnetic_atom": -2.0}, {"order": "parallel spins", "energy_meV_per_magnetic_atom": 0}, {"order": "spins opposed in half of the Cr–Cr pairs at 3.13 Å, 3/4 at 5.61 Å and 1/4 at 5.96 Å", "energy_meV_per_magnetic_atom": 34}, {"order": "spins opposed in half of the Cr–Cr pairs at 3.13 Å, 1/4 at 5.61 Å and 1/4 at 5.96 Å", "energy_meV_per_magnetic_atom": 39}, {"order": "spins opposed in all of the Cr–Cr pairs at 3.13 Å, half at 5.61 Å and half at 5.96 Å (0.9 μB on Cr)", "energy_meV_per_magnetic_atom": 81}]}, "structure": {"cell": {"a": 3.132, "b": 10.771, "c": 10.852}, "sites": [["Ca", "4c", 0, 0.1047, 0.25], ["Cr", "4c", 0, 0.8393, 0.25], ["Nb", "8f", 0, 0.3691, 0.0431], ["N", "4a", 0, 0, 0], ["N", "4c", 0, 0.4343, 0.25], ["N", "8f", 0, 0.2694, 0.6157]], "relaxed_in": "r²SCAN", "starting_structure": "a calculated one from the Alexandria database"}, "ground_state": {"method": "r²SCAN", "program": "dft", "energy_above_hull_meV_per_atom": 117}, "notes_on_the_results": {"notes": ["By their coarse meshes of k-points, the list's energies can be several meV off.", "Spins are parallel out to 3.13 Å, and opposed in all of the Cr–Cr pairs at 5.61 Å and in none at 5.97 Å. The spins form (010) layers 1.9 to 3.5 Å apart, two up and two down.", "This is the lowest state found from 18 collinear starts. The list's distances and energies, per Cr, are from rougher runs with fewer k-points, on the structure relaxed from parallel spins. With the two compared states relaxed and with the full k-points, this state lies 4.1 meV per Cr below parallel spins. The list leaves out further states, from +47 up.", "Without a U, r²SCAN may turn an insulating nitride with moments into a metal: in our tests HSE06 opened a gap of over 0.3 eV in 12 of 40 such metals."]}}